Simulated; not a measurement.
{"formula": "RbLiCrCl6", "space_group": "C2", "property": "relaxed structure and formation energy", "method": {"name": "r²SCAN+U+rVV10 (U = 1 eV on Cr)", "program": "dft", "known_error": "On oxides and halides with a U in our tests, it missed measured formation enthalpies by 0.03 eV per atom and volumes by 2% on average. Its competing phases and elements may have used any of our builds. Put on one zero, their energies agreed within 0.13 meV per atom in nine of ten, but about one magnetic run in fifty ended in another state."}, "notes": ["A learned potential took the relaxation's first steps, and DFT finished it. No distortion of lower symmetry was looked for, except any that an order of spins or orbitals brings, so the crystal may be unstable against one.", "The hull is built from a list of measured and predicted phases of these elements, in the same method. Most of those were relaxed by a learned potential and then loosely by DFT, which in a few left the potential's cell as it was.", "The energies of the metals with a U, and of O₂, F₂ and Cl₂, each have a shift that is fitted to measured formation enthalpies.", "A label such as Cl1 counts that element's sites, in the structure's order.", "The crystal's structure is within 0.1 Å of space group P312.", "The formation energy is relative to bcc Rb, bcc Li, Cr's fitted energy and Cl₂'s fitted energy.", "Our list of phases has no other structure of this formula, so none was compared.", "In our tests on five chlorides and bromides, the gap in r²SCAN with a U was up to 1.5 eV too narrow.", "r²SCAN+U+rVV10 can choose the wrong magnetic order, or give one to a crystal that really has none.", "With a U, an order of the d orbitals can distort a crystal far more than it really does."], "caution": "Some of these results are doubtful; see the notes after them.", "structure": {"cell": {"a": 6.219, "b": 10.849, "c": 7.224, "beta": 90.3}, "sites": [["Rb", "2a", 0, 0, 0], ["Li", "2b", 0, 0.3335, 0.5], ["Cr", "2b", 0, 0.6682, 0.5], ["Cl", "4c", 0.1292, 0.51, 0.6864], ["Cl", "4c", 0.1671, 0.8072, 0.6874], ["Cl", "4c", 0.1965, 0.1762, 0.6848]], "relaxed_in": "r²SCAN+U+rVV10 (U = 1 eV on Cr)", "before_relaxation": {"source": "a calculated one from the Alexandria database", "space_group": "P312", "cell": {"a": 6.42, "c": 7.3}, "sites": [["Rb", "1a", 0, 0, 0], ["Li", "1d", "1/3", "2/3", 0.5], ["Cr", "1f", "2/3", "1/3", 0.5], ["Cl", "6l", 0.3864, 0.0286, 0.3165]]}}, "values": {"formation_energy_eV_per_atom": -1.506, "energy_above_hull_meV_per_atom": 127, "band_gap_eV": 0.12, "gap_is_direct": false, "least_direct_gap_eV": 0.14, "density_g_per_cm3": 2.43, "volume_Å3_per_atom": 27.08, "magnetic_order": "ferromagnetic", "kind_of_order_is_decided_in_this_method": false, "net_moment_μB_per_formula_unit": 2.0, "dimensions_of_bonding": 3, "is_polar": false, "nearest_neighbours_Å": {"Cr–Cl": 2.27, "Li–Cl": 2.47, "Rb–Cl": 3.22}, "neighbours": {"Rb": "6 Cl (2 at 3.22, 2 at 3.23 and 2 at 3.25 Å) [RbCl₆ octahedron, angles 76 to 107°]", "Li": "6 Cl (2 at 2.47, 2 at 2.48 and 2 at 2.50 Å) [LiCl₆ octahedron, angles 78 to 97°]", "Cr": "6 Cl (2 at 2.27 and 4 at 2.32 Å) [CrCl₆ octahedron, angles 85 to 97°]", "Cl1": "1 Cr at 2.32 Å, 1 Li at 2.47 Å and 1 Rb at 3.23 Å", "Cl2": "1 Cr at 2.27 Å, 1 Li at 2.50 Å and 1 Rb at 3.25 Å", "Cl3": "1 Cr at 2.32 Å, 1 Li at 2.48 Å and 1 Rb at 3.22 Å"}, "shortest_distances_of_other_pairs_Å": {"Li–Cr": 3.59}, "lowest_mixture_of_other_formulas": [{"formula": "CrCl3", "space_group": "R-3", "share_of_atoms": 0.333, "formation_energy_eV_per_atom": -1.428, "structure_is_from": "the Materials Project"}, {"formula": "Rb2LiCrCl6", "space_group": "P-3m1", "share_of_atoms": 0.278, "formation_energy_eV_per_atom": -1.949, "structure_is_from": "Alexandria"}, {"formula": "RbCl3", "space_group": "Pnma", "share_of_atoms": 0.222, "formation_energy_eV_per_atom": -1.216, "structure_is_by_analogy": true}, {"formula": "LiCl", "space_group": "Fm-3m", "share_of_atoms": 0.167, "formation_energy_eV_per_atom": -2.07, "structure_is_from": "the Materials Project"}], "energy_above_that_mixture_meV_per_atom": 127}, "notes_on_the_results": {"notes": ["The crystal's relaxation began in space group P312 with 9 atoms in the primitive cell, and didn't keep that symmetry.", "Through its 6 Cl, Li shares edges with 3 Cr. Through its 6 Cl, Cr shares edges with 3 Li. That count leaves out Rb.", "The magnetic order is undecided, since the lowest states are too close to rank with confidence.", "Occupations of the d shells' natural orbitals, out of 1 for each spin, with U = 1 eV on Cr: Cr, majority 0.98 × 2, 0.53, 0.49, 0.45 and minority 0.33 × 2, 0.14, 0.11 × 2.", "The electrons with a U may settle in several states, and this is the lowest that a search found in this cell. The orbitals with a U have less symmetry than the starting structure, and the atoms were free to follow.", "The band gap is indirect, from Γ to the zone-boundary point k = (0, 1, 0). Both edges of the gap belong to the majority spin. The least direct gap within one spin lies at the zone-boundary point k = (0, 1, 0). Here k is in the reciprocal axes of the conventional cell."]}, "run_times": {"relaxation_and_ground_state": ["The learned potential PET-OMat, first guess at the structure, which DFT may not use (9 atoms): 8 s on 4 vCPUs (AMD EPYC).", "r²SCAN+U+rVV10 single point (9 atoms, 4×4×4 k-mesh, spin-polarised): 71 s on 4 vCPUs (Intel Xeon).", "r²SCAN+U+rVV10 search for the lowest filling of the orbitals, 3 runs (9 atoms, 12 k-points, spin-polarised, light settings): 40 s to 3.6 min each on 4 vCPUs (Intel Xeon), summing to 6.9 min.", "r²SCAN+U+rVV10 single point, 19 runs (9 atoms): from 20 s (3×3×3 k-mesh, spin-polarised, light settings) to 68 s (45 k-points, spin-polarised) on 4 vCPUs (Intel Xeon), summing to 12 min.", "r²SCAN+U+rVV10 single point, 7 runs (spin-polarised): from 11 s (18 atoms, 30 k-points, light settings) to 31 s (36 atoms, 12 k-points, light settings) on 16 vCPUs (Intel Xeon), summing to 2.0 min.", "r²SCAN+U+rVV10 relaxation, 6 runs (spin-polarised): from 18 s (9 atoms, 180 k-points, 2 steps) to 28 s (9 atoms, 72 k-points, 5 steps) on 16 vCPUs (Intel Xeon), summing to 2.3 min.", "r²SCAN+U+rVV10 single point with band energies, 2 runs (9 atoms, 160 k-points, spin-polarised): 18 s (bands at 20 k-points) and 52 s (bands at 167 k-points) on 16 vCPUs (Intel Xeon).", "Together these used 2.8 vCPU-hours."]}}